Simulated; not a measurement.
{"step": "AlH2(N(CH3)3)* → AlH2* + N(CH3)3*", "face": "CoAl(110)", "about": "Part of a network of reactions for the thermal atomic layer deposition of CoAl on itself. The slab was cut from the crystal at rev-vdW-DF2's lattice (a = 2.839 Å), and is 6.2 Å thick, with its lowest 50% of atoms held and Al and Co outermost. It's the face that NiAl and RhAl have lowest in rev-vdW-DF2, and its surface energy is 5% above that of CoAl's own lowest, (210), at the middle of the film's range of chemical potentials. In rev-vdW-DF2's tests of this slab with Cl, CO and an adatom, a finer k-mesh than the energies' moved an energy of adsorption by up to 0.02 eV (0.8%), a wider cell (where the site was the same) by 0.006 eV (0.3%), and more held layers by 0.04 eV (1.9%), where the percentages are of those energies' mean size. The clean slab has no moment in rev-vdW-DF2, but r²SCAN+rVV10 has a magnetic state that is 41 meV an atom lower, which isn't used.", "method": "Plane-wave PAW DFT in our DFT code. rev-vdW-DF2 made the structures and vibrations, from starts that learned potentials proposed, and r²SCAN+rVV10, optB88-vdW and RPBE are single points on those structures. optB88-vdW is close kin to rev-vdW-DF2, so their agreement shows little, and RPBE has no dispersion, so it binds large fragments too weakly. A star marks what is adsorbed. Each fragment is alone in its cell on a clean face, where a film that grows is crowded and rough. Energies are electronic, with no zero-point energy unless they say so. The slab is Al32Co32, with its lowest 32 atoms held, in a cell of 0.91 nm² by 25 Å, with a dipole correction. Its k-mesh is 2×2 shifted for structures and 3×3 shifted for energies, which are extrapolated from a Gaussian smearing of 0.2 eV. Each energy had a search for lower electronic states. rev-vdW-DF2's also tested for a magnet, and the other methods have spin only where it found one. Wavenumbers are with the slab held still, so by the reduced mass the stretch of a bond to one of its atoms is too low, by up to about half where that atom is much the lighter. Reactants and products are each at their lowest found, and apart, from runs that aren't among those timed here. Atoms count as bonded within 1.22 times the sum of their covalent radii plus 0.1 Å, and hollows of different stacking aren't told apart.", "search": "The learned potential PET-MAD began 36 scans and 80 guesses with the bonds half made, and refined the lowest, which it also tried at 24 other places. Another learned potential climbed from 32 copies of the lowest tops. DFT tried 2 of the lowest paths, and a lower one may exist. Moves between sites and conformers are taken to be faster than the step. One calculator jumped between all these structures, which is the likely cause of any warning on its trajectory's energy.", "known_errors": ["Against 15 barriers of small molecules on Ru, Rh, Ir and NiAl, derived from measurements (three are those of functionals that match molecular beams, one of them RPBE), the mean absolute error was 0.41 eV (46% of the mean size) in rev-vdW-DF2, 0.50 (55%) in r²SCAN+rVV10, 0.35 (39%) in optB88-vdW and 0.16 (18%) in RPBE. On average rev-vdW-DF2 put the 7 from the gas 0.56 eV (77%) too low, the 5 splittings on the surface 0.29 eV (31%) too low and the 3 recombinations 0.28 eV (22%) too high. In rev-vdW-DF2, 29 differences between them of over 0.2 eV (0.87 on average) were 58% off, and 86% had the right sign. So rev-vdW-DF2 missed our pass mark (0.2 eV and 25%, with differences under 50% off and 85% right in sign). RPBE met it. Trends between faces are barely tested. No measured case had a halogen, a precursor or a large ligand, or was on Mo or a silicide.", "In all 26 whole reactions that were checked against tabulated enthalpies (of metal halides, carbonyls and RuO₄), all four methods put the way from the gaseous precursor to the film too far uphill, by a mean 1.6 to 1.9 eV a molecule (47% to 57% of the mean size). Their spread doesn't show this error, and how it's shared among the steps is unknown.", "A random 162 steps were searched again on PET-MAD alone, about three times as hard and from another seed. In rev-vdW-DF2 its top was over 0.1 eV lower (about 14% of a typical barrier) in 24, and that much higher in 11. Only 10 of the lower ones were converged saddles that lead to the products, and those were at most 0.5 eV lower.", "As a test of the program alone, VASP made r²SCAN+rVV10 single points on the same structures for 1099 steps of smaller fragments without spin. Its barriers differed from our DFT code's by a mean 0.004 eV (0.6% of their mean size), and by at most 0.03."], "outcome": "The top is a saddle that was converged on DFT's forces, with a negative curvature along its mode. DFT relaxations from its two sides gave the structures before and after it. Those could stop at 0.05 eV/Å, so either may be a shelf and no true minimum.", "top_above_the_reactants_eV": {"rev-vdW-DF2": 0.76, "r²SCAN+rVV10": 0.99, "optB88-vdW": 0.63, "RPBE": 0.59, "range": "0.40 eV, 54% of their mean size (0.36 eV without RPBE)"}, "reaction_energy_eV": {"rev-vdW-DF2": 0.27, "r²SCAN+rVV10": 0.5, "optB88-vdW": 0.15, "RPBE": 0.33, "range": "0.35 eV, 112% of their mean size (0.35 eV without RPBE)", "signs": "agree"}, "rates": {"about": "By transition-state theory, at kT/h over the highest in free energy of the top and the two sides, with no tunnelling, diffusion or count of equivalent paths. Where two fragments meet, a constant is per site, and is to be multiplied by both coverages. The adsorbate's atoms vibrate harmonically on a rigid slab, with imaginary modes and those under 50 cm⁻¹ raised to that, which understates the entropy of what is loosely bound.", "°C": [200, 300, 400], "forward": {"rev-vdW-DF2_zero_point_change_to_the_top_eV": -0.05, "rev-vdW-DF2_prefactor_over_the_top_at_300_°C_per_s": "1.3e+13", "log10_rate_constant_per_s": {"rev-vdW-DF2": [5.5, 6.9, 7.8], "r²SCAN+rVV10": [3.0, 4.8, 6.1], "optB88-vdW": [6.9, 8.0, 8.8], "RPBE": [7.3, 8.4, 9.1], "range": [4.3, 3.6, 3.0], "range_without_RPBE": [3.9, 3.2, 2.7]}}, "backward": {"rev-vdW-DF2_zero_point_change_to_the_top_eV": -0.03, "rev-vdW-DF2_prefactor_over_the_top_at_300_°C_per_s": "1.8e+13", "log10_rate_constant_per_s": {"rev-vdW-DF2": [8.3, 9.2, 9.8], "r²SCAN+rVV10": [8.3, 9.2, 9.8], "optB88-vdW": [8.5, 9.3, 9.9], "RPBE": [10.8, 11.3, 11.6], "range": [2.5, 2.1, 1.8], "range_without_RPBE": [0.2, 0.1, 0.1]}}}, "in_rev-vdW-DF2": {"apart": {"AlH2(N(CH3)3)*": "Al to 2 Al and 2 Co; H to 1 Co (×2)", "AlH2*": "Al to 2 Al and 2 Co; H to 1 Co", "N(CH3)3*": "N to 1 Al"}, "along_the_path": {"before": {"eV_against_the_top_on_the_structures_mesh": -0.7, "parting_Al1–N6_Å": 2.11, "bonded": "Al to 2 Al and 2 Co; H to 1 Co"}, "top": {"eV_against_the_top_on_the_structures_mesh": 0.0, "parting_Al1–N6_Å": 3.73, "bonded": "Al to 2 Al and 2 Co; H to 1 Co"}, "after": {"eV_against_the_top_on_the_structures_mesh": -0.34, "parting_Al1–N6_Å": 4.43, "bonded": "Al to 2 Al and 2 Co; N to 1 Co; H to 1 Co"}}, "at_the_top": {"bonds_to_the_slab_Å": {"Al1–Co(s)": [2.31, 2.39], "Al1–Al(s)": [2.76, 2.82], "H16–Co(s)": [1.54]}, "own_bonds_Å": {"C2–N6": 1.46, "N6–C7": 1.46, "N6–C11": 1.46, "Al1–H15": 1.59, "Al1–H16": 1.96}, "bader_charge_e": 0.61, "bader_charges_e": {"Al1": 1.73, "C2": 0.32, "N6": -0.96, "C7": 0.33, "C11": 0.33}, "work_function_eV": {"clean": 5.0, "with_it": 4.51}, "d_band_centre_of_the_bonded_atoms_when_clean_eV": -0.72, "largest_move_of_a_slab_atom_Å": 0.15, "wavenumbers_cm-1": "54i 37 44 58 90 98 169 173 263 276 286 299 325 386 409 421 461 500 680 816 1019 1021 1033 1078 1084 1163 1248 1255 1384 1389 1418 1424 1426 1428 1444 1451 1457 1744 1863 2819 2823 2835 2953 2958 2965 3001 3014 3016", "structure_Å": "Al1 0.00 0.00 1.77; C2 2.60 -4.09 3.33; H3 2.81 -4.43 4.37; H4 2.06 -4.90 2.81; H5 3.56 -3.92 2.82; N6 1.81 -2.87 3.32; C7 2.54 -1.79 3.97; H8 2.81 -2.06 5.02; H9 3.47 -1.59 3.42; H10 1.94 -0.88 4.00; C11 0.51 -3.11 3.95; H12 -0.04 -3.87 3.38; H13 0.62 -3.47 4.99; H14 -0.08 -2.19 3.97; H15 -0.14 0.14 3.35; H16 -1.02 -1.64 1.43; Al(s) -1.71 1.09 -0.10; Al(s) 1.70 -1.31 -0.06; Co(s) 0.80 1.01 -0.15; Co(s) -0.84 -1.29 -0.05"}}, "run_times": ["a search for a fragment's poses with the learned potential PET-MAD (80 atoms): 655 s on 16 vCPUs (AMD EPYC).", "a search for a step's saddles with the learned potential PET-MAD (80 atoms): 3,655 s on 16 vCPUs (AMD EPYC).", "rev-vdW-DF2 search for a saddle and its ends in our DFT code, with the learned potential PET-MAD choosing the steps, 2 runs (80 atoms): 465 to 569 s each on 16 vCPUs (AMD EPYC).", "rev-vdW-DF2 relaxation of a slab in our DFT code (64 atoms): 17 s on 16 vCPUs (AMD EPYC).", "rev-vdW-DF2 single point on a slab in our DFT code, with a search for lower electronic states, 3 runs (64 to 80 atoms): 11 to 448 s each on 16 vCPUs (AMD EPYC).", "r²SCAN+rVV10 single point on a slab in our DFT code, with a search for lower electronic states, 2 runs (64 to 80 atoms): 66 to 160 s each on 16 vCPUs (AMD EPYC).", "optB88-vdW single point on a slab in our DFT code, with a search for lower electronic states, 2 runs (64 to 80 atoms): 23 to 48 s each on 16 vCPUs (AMD EPYC).", "RPBE single point on a slab in our DFT code, with a search for lower electronic states, 2 runs (64 to 80 atoms): 18 to 25 s each on 16 vCPUs (AMD EPYC).", "searches for saddles and their ends with a learned potential, and not DFT (80 atoms): 8 s on one shared H100.", "rev-vdW-DF2 force constants of an adsorbate by finite differences in our DFT code, 3 runs (80 atoms): 416 to 887 s each on 16 vCPUs (AMD EPYC, Intel Xeon)."]}